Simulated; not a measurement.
{"what": "The least recoil energy that knocks SiF₃ off a surface, as in sputtering and in the ion step of plasma atomic layer etching", "surface": "Si₀.₅Ge₀.₅(100)-(2×1), with one H on each dimer atom, then modified (added HF: 6 in the cell, or 4.9 per nm²)", "kick": "It's given to the group SiF₃, led by its Si, along the outward normal. All its atoms get the same velocity, whereas a real collision usually hits one. Of a recoil of the Si alone, only 33% would be the motion of the group as a whole, so its threshold could be quite different.", "series": "Other records change the material, its ending, the modifier, its coverage, the kicked atoms or the angle.", "method": "Born–Oppenheimer molecular dynamics in plane-wave PAW DFT, with r²SCAN in VASP, a cutoff of 400 eV and no dipole correction. It has a shifted 2×2 mesh, Gaussian smearing of 0.08 eV, whose free energy it follows, and the PAW files F, Ge, H and Si.", "search": "The kicked atoms are given one common velocity, and the rest start still, at 0 K. Velocity Verlet moves them on VASP's forces, with no thermostat and a time step that keeps each move under about 0.1 Å. As bonds stretch, the electrons are solved again from spin-polarised starts, and a lower state is taken. A trial near the threshold then goes back to about where that state became the lower. The energy that it still gains is added to the outward motion of the kicked atoms and their ligands. A trial ends once the leading atom has turned back, or has come clear, with whatever it carries, by 2.5 Å more than the covalent radii's sum and at least 4 Å, or by 0.8 Å less once it's over the whole slab and pulled by under 0.2 eV/Å. One that does neither in 1.6 ps or 700 steps, or that nears the slab's next image, counts as not leaving. One that is clear counts as leaving if it has energy to spare. That is its kinetic energy along the normal, less the binding that remains and the numerical drift of the total energy, of which a hot molecule, or one with atoms that weren't kicked, is charged only its rise's share. The binding comes from the slab and the fragment calculated apart, each neutral and as it stands. Kicks are tried until one that takes it off and one that doesn't lie within 6%. That assumes that a stronger kick never does less, which can fail where the atom runs into others or can take them with it. Where that seemed likely, a weaker kick was tried too.", "limits": "This is one site and one direction, and counts only the first flight. What leaves is taken to be neutral, and the electrons stay in their lowest state that was found. Their total spin is free to change, which a real flight may be too quick for, and would then cost more. There are no vibrations, which would spread the threshold, and no spin–orbit coupling, which would lower it for a heavy open-shell atom. It isn't the ion energy at which sputtering begins, since an ion passes on only part of its energy, and that has to be turned outwards.", "check_against_measurements": "Three thresholds in r²SCAN were checked against electron-beam damage. A threshold's largest part is the energy to free an atom, which was checked by 24 elements' cohesive energies, without zero-point or spin–orbit terms. In r²SCAN those are a mean of 0.36 eV (6%) off, and the differences between elements 0.51 eV (25%), of which 94% have the right sign. The three thresholds meet the marks that were set beforehand, and those differences miss theirs, of 20%. Neither check has a surface of this sort, so it's unchecked.", "slab": "F₆Ge₂₈H₃₀Si₂₈, over 122 Å². The slab was cut from the bulk crystal, with 7 atomic layers and an H-capped back. The lowest 2 layers and their H are held. Of the surface before its modification: The alloy is one random arrangement, with each layer half Ge and every dimer Si–Ge, whereas Ge gathers at a real face. The modified layer is the lowest, in r²SCAN+rVV10 in our DFT code, of those that learned potentials proposed after 8,206 trial structures. A plasma leaves a layer that is less ordered, and often thicker. Its lattice is r²SCAN+rVV10's, from our DFT code. Its free atoms were relaxed in r²SCAN in VASP, to a largest force of 0.04 eV/Å.", "threshold_in_r²SCAN": {"eV": 4.67, "between_eV": [4.547, 4.797], "found": "as the middle of those two kicks, to within 2.7%", "the_Si_leaves_just_above_it_as": "SiF₃(GeH₂)", "note": "After a kick of 4.547 eV, SiF₃(GeH₂) turns back, with any bonds to the slab stretched far or broken. It then still has 1.2 eV of sideways motion, and wasn't followed further, so it might bounce off, and a kick under this threshold remove it in the end."}, "the_kicked_atoms": {"about": "In r²SCAN, before the kick. Bonds are judged by distance, up to 1.25 times the covalent radii's sum, but none is counted between a compound's cations, and only one for an H on a non-metal. Bader's charges scatter by about 0.1 e between like atoms, and divide a bond between the host's own atoms unreliably.", "kicked_mass_Da": 85.1, "depth_of_the_Si_under_the_highest_atom_Å": 1.44, "bonds_to_the_rest_Å": {"Si–Ge": [2.35]}, "bonds_within_the_group_Å": {"Si–F": [1.58, 1.59, 1.59]}, "Bader_charges_e": {"the_kicked_Si": 2.45, "the_whole_group": -0.09, "mean_of_the_atoms_that_hold_it": {"Ge": 0.42}}, "the_slab's_gap_on_these_k_points_eV": 1.93}, "frozen_removal_energy": {"about": "The energy to take the kicked atoms far away with every atom frozen, theirs and the slab's, as single points on the r²SCAN structure. The slab and the free atoms are each neutral, and each the lowest that a few starting spins led to. The other methods start from r²SCAN's electronic states, and only rVV10 has long-range dispersion. Nothing relaxes, so it's more than a desorption energy.", "eV": {"r²SCAN": 3.21, "r²SCAN+rVV10": 3.39, "PBEsol": 3.3, "RPBE": 2.78, "HSE06": 3.19}, "the_methods": "agree that it costs energy", "spread_eV": 0.61, "spread_%_of_r²SCAN's": 19.1, "moments_in_r²SCAN_μB": {"free SiF₃": 1, "the slab that is left": 1.0}}, "trials_in_r²SCAN": [{"kick_eV": 3.865, "outcome": "the Si turned back", "after_fs": 276, "steps_calculated": 184, "highest_rise_of_the_group's_centre_Å": 3.67, "drift_of_the_total_energy_%_of_the_kick": 3.6}, {"kick_eV": 4.547, "outcome": "the Si turned back, while still moving fast sideways", "after_fs": 289, "steps_calculated": 193, "highest_rise_of_the_group's_centre_Å": 3.98, "drift_of_the_total_energy_%_of_the_kick": 3.1}, {"kick_eV": 4.797, "outcome": "SiF₃(GeH₂) leaves", "after_fs": 922, "steps_calculated": 615, "highest_rise_of_the_group's_centre_Å": 4.25, "binding_that_remains_eV": 0.04, "spare_eV": 0.07, "gained_by_changes_of_spin_state_eV": 0.03, "drift_of_the_total_energy_%_of_the_kick": 8.4}], "the_slowest_flight_that_left": {"about": "In r²SCAN, after the kick of 4.797 eV. The rise, the kinetic energy and the pull are along the normal, for the centre of mass of the kicked atoms with any ligands that hung on them, less any that have broken away. Their moment is that within the PAW spheres, which hold only part of it.", "columns": ["fs", "rise_Å", "kinetic_energy_eV", "the_cell's_potential_energy_eV", "pull_back_eV_per_Å", "moment_μB"], "rows": [[16.3, 0.53, 4.58, 0.21, 0.83, 0.0], [31.3, 1.0, 4.06, 0.62, 1.29, 0.0], [49.3, 1.52, 3.29, 1.05, 1.6, 0.0], [68.8, 2.02, 2.44, 1.35, 1.79, 0.0], [92.8, 2.53, 1.55, 1.58, 1.75, 0.0], [124.3, 3.02, 0.69, 2.07, 1.43, 0.0], [170.8, 3.51, 0.44, 3.06, -0.04, 0.0], [227.8, 4.0, 0.15, 3.49, 1.37, 0.0]], "hardest_pull_eV_per_Å": 1.87, "at_a_rise_of_Å": 2.66, "as_SiF₃(GeH₂)_comes_clear": {"angle_from_the_normal_deg": 64, "kinetic_energy_of_its_sideways_motion_eV": 0.57, "kinetic_energy_of_its_rotation_and_vibration_eV": 0.4, "kinetic_energy_of_the_slab_eV": 0.68, "largest_move_of_an_atom_of_the_slab_Å": 1.08}}, "tests_of_the_method": {"The frozen removal energy in r²SCAN on a Γ-centred 3×3 mesh": {"eV": 3.21, "difference_eV": 0.0, "difference_%": 0.0}}, "structure": {"about": "In Å, with atoms counted from 0.", "cell": [[11.067, 0.0, 0.0], [0.0, 11.067, 0.0], [0.0, 0.0, 27.0]], "symbols": ["Si", "Si", "Ge", "Si", "Ge", "Si", "Ge", "Ge", "Ge", "Si", "Ge", "Si", "Si", "Si", "Ge", "Ge", "H", "H", "H", "H", "H", "H", "H", "H", "H", "H", "H", "H", "H", "H", "H", "H", "Si", "Ge", "Ge", "Si", "Ge", "Si", "Si", "Ge", "Si", "Ge", "Si", "Ge", "Si", "Ge", "Ge", "Si", "Ge", "Si", "Si", "Ge", "Si", "Ge", "Ge", "Si", "Si", "Si", "Ge", "Ge", "Ge", "Si", "Si", "Si", "Ge", "Ge", "F", "H", "H", "H", "H", "H", "H", "H", "F", "Si", "Ge", "Si", "Ge", "Si", "H", "H", "H", "H", "F", "H", "F", "F", "F", "Ge", "H", "H"], "positions": [[8.3, 5.533, 2.959], [0.0, 8.3, 2.959], [8.3, 0.0, 2.959], [0.0, 2.767, 2.959], [2.767, 5.533, 2.959], [5.533, 8.3, 2.959], [2.767, 0.0, 2.959], [5.533, 2.767, 2.959], [9.683, 4.15, 4.343], [1.383, 6.917, 4.343], [9.683, 9.683, 4.343], [1.383, 1.383, 4.343], [4.15, 4.15, 4.343], [6.917, 6.917, 4.343], [4.15, 9.683, 4.343], [6.917, 1.383, 4.343], [7.483, 4.721, 2.046], [9.133, 6.326, 2.044], [0.831, 9.102, 2.049], [10.237, 7.505, 2.044], [7.467, 10.225, 2.018], [9.121, 0.841, 2.006], [10.257, 1.954, 2.036], [0.807, 3.582, 2.037], [3.584, 6.371, 2.0], [1.93, 4.685, 2.029], [6.342, 9.119, 2.042], [4.724, 7.488, 2.036], [1.928, 10.234, 2.017], [3.598, 0.842, 2.015], [6.372, 3.599, 2.017], [4.704, 1.916, 2.021], [0.025, 5.561, 5.712], [2.704, 8.313, 5.754], [11.111, 0.018, 5.772], [2.748, 2.788, 5.688], [5.557, 5.492, 5.728], [8.292, 8.259, 5.69], [5.526, 11.065, 5.709], [8.294, 2.786, 5.783], [1.369, 4.166, 7.043], [4.115, 6.878, 7.105], [1.406, 9.712, 7.215], [4.137, 1.379, 7.086], [6.926, 4.161, 7.195], [9.672, 6.912, 7.143], [6.889, 9.627, 7.049], [9.721, 1.422, 7.096], [2.707, 5.505, 8.534], [5.524, 8.211, 8.447], [2.919, 10.975, 8.529], [5.529, 2.751, 8.56], [8.272, 5.532, 8.56], [11.033, 8.373, 8.61], [8.318, 11.074, 8.379], [-0.026, 2.858, 8.384], [6.862, 6.909, 9.844], [4.299, 9.6, 9.85], [6.936, 1.274, 9.923], [9.628, 4.053, 9.879], [1.425, 6.996, 9.981], [3.919, 1.557, 13.635], [5.657, 5.473, 11.26], [6.05, -0.585, 11.128], [8.718, 2.244, 11.226], [5.586, -0.09, 13.412], [3.265, 1.628, 15.076], [5.111, -1.338, 14.167], [8.271, 2.751, 12.611], [6.642, 4.545, 11.871], [3.414, 7.843, 12.496], [10.478, 4.886, 10.851], [0.858, 2.052, 9.262], [6.845, 0.459, 14.094], [4.496, 3.009, 13.332], [9.613, 9.824, 9.917], [7.807, 8.754, 11.07], [8.549, 8.027, 13.19], [2.755, 8.521, 11.286], [-0.77, 11.481, 11.458], [0.604, 6.176, 10.988], [0.617, 11.955, 11.269], [2.153, 11.772, 9.518], [-0.899, 10.938, 12.838], [2.718, 1.32, 12.621], [1.796, 9.6, 11.828], [8.396, 9.099, 14.351], [10.085, 7.621, 13.147], [7.775, 6.729, 13.682], [4.141, 4.164, 9.961], [3.246, 3.267, 10.84], [4.974, 6.221, 12.343]], "held_atoms": [0, 1, 2, 3, 4, 5, 6, 7, 8, 9, 10, 11, 12, 13, 14, 15, 16, 17, 18, 19, 20, 21, 22, 23, 24, 25, 26, 27, 28, 29, 30, 31], "kicked_atoms": [61, 66, 74, 84], "direction_of_the_kick": [0, 0, 1], "moves_of_over_0.2_Å_by_the_end_of_the_trial_at_4.797_eV": {"Si 61": [5.27, -6.42, 3.9], "Ge 65": [1.53, -3.86, 4.47], "F 66": [5.94, -7.5, 1.23], "H 67": [0.93, -3.4, 2.97], "H 71": [0.11, -0.16, 0.04], "H 73": [-0.13, -2.94, 3.84], "F 74": [5.87, -6.88, 3.75], "Si 77": [-0.52, -0.05, 0.25], "H 80": [-0.09, 0.14, 0.12], "F 84": [6.87, -7.13, 6.13], "H 85": [0.22, 0.12, 0.11], "F 86": [-0.76, 0.14, -0.03], "F 87": [-0.7, -0.3, 0.77], "F 88": [-0.77, 0.11, 0.17]}}, "run_times": ["r²SCAN relaxation in VASP (92 atoms): 892 s on 32 vCPUs (AMD EPYC).", "single point in VASP (r²SCAN), 5 runs (85 to 92 atoms): 89 to 331 s each on 32 vCPUs (AMD EPYC, Intel Xeon).", "single points of a free atom or molecule in VASP, in several spin states (r²SCAN), 2 runs (4 to 7 atoms): 56 to 122 s each on 16 vCPUs (AMD EPYC, Intel Xeon).", "a leg of a r²SCAN trajectory in VASP, 15 runs (92 atoms): 547 to 4,646 s each on 32 vCPUs (AMD EPYC, Intel Xeon).", "single points in VASP (r²SCAN, r²SCAN+rVV10, PBEsol, RPBE), 2 runs (88 to 92 atoms): 174 to 283 s each on 32 vCPUs (Intel Xeon).", "single points of a free atom or molecule in VASP, in several spin states (r²SCAN, r²SCAN+rVV10, PBEsol, RPBE) (4 atoms): 87 s on 16 vCPUs (AMD EPYC).", "r²SCAN single point in VASP, with Bader's charges by critic2 (92 atoms): 140 s on 32 vCPUs (AMD EPYC).", "single points in VASP (r²SCAN, HSE06), 2 runs (88 to 92 atoms): 974 to 1,964 s each on 32 vCPUs (AMD EPYC).", "single points of a free atom or molecule in VASP, in several spin states (r²SCAN, HSE06) (4 atoms): 83 s on 16 vCPUs (AMD EPYC)."]}